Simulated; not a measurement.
{"formula": "Pd6Al", "space_group": "R-3m", "property": "relaxed structure and formation energy", "method": {"name": "r²SCAN", "program": "dft", "known_error": "On alloys and other crystals with few anions or none in our tests, it missed measured formation enthalpies by 0.05 eV per atom and volumes by 1.5% on average. Its competing phases and elements may have used any of our builds. Put on one zero, their energies agreed within 0.13 meV per atom in nine of ten, but about one magnetic run in fifty ended in another state."}, "notes": ["A learned potential took the relaxation's first steps, and DFT finished it. No distortion of lower symmetry was looked for, except any that an order of spins or orbitals brings, so the crystal may be unstable against one.", "The hull is built from a list of measured and predicted phases of these elements, in the same method. Most of those were relaxed by a learned potential and then loosely by DFT, which in a few left the potential's cell as it was.", "In our tests the cohesive energies of 22 transition metals missed by 0.4 eV per atom on average, and a compound carries its elements' errors in proportion.", "The states at the Fermi level are averaged over about 0.1 eV.", "A label such as Pd1 counts that element's sites, in the structure's order.", "The formation energy is relative to fcc Pd (ferromagnetic in r²SCAN, unlike the real metal; the moments lower that metal by about 10 meV per Pd atom) and fcc Al.", "Our list of phases has no other structure of this formula, so none was compared."], "structure": {"cell": {"a": 4.379, "c": 18.719}, "sites": [["Pd", "6c", 0, 0, 0.1382], ["Pd", "6c", 0, 0, 0.2888], ["Pd", "6c", 0, 0, 0.4301], ["Al", "3a", 0, 0, 0]], "relaxed_in": "r²SCAN", "before_relaxation": {"source": "a calculated one from the Alexandria database", "space_group": "R-3m", "cell": {"a": 4.424, "c": 18.924}, "sites": [["Pd", "6c", 0, 0, 0.138], ["Pd", "6c", 0, 0, 0.2886], ["Pd", "6c", 0, 0, 0.4301], ["Al", "3a", 0, 0, 0]]}}, "values": {"formation_energy_eV_per_atom": -0.318, "energy_above_hull_meV_per_atom": 78, "cohesive_energy_eV_per_atom": 4.35, "band_gap_eV": 0.0, "states_at_fermi_level_per_eV_per_atom": 0.82, "unenhanced_sommerfeld_coefficient_mJ_per_K2_per_mol_of_atoms": 1.92, "density_g_per_cm3": 10.66, "volume_Å3_per_atom": 14.81, "magnetic_order": "none", "dimensions_of_bonding": 3, "is_polar": false, "nearest_neighbours_Å": {"Pd–Al": 2.59, "Pd–Pd": 2.62}, "neighbours": {"Pd1": "1 Al at 2.59 Å and 13 Pd at 2.64 to 3.13 Å", "Pd2": "11 Pd at 2.65 to 3.08 Å and 3 Al at 2.66 Å", "Pd3": "11 Pd (8 at 2.62 to 2.71 and 3 at 3.13 Å) and 3 Al at 3.11 Å", "Al": "14 Pd (2 at 2.59, 6 at 2.66 and 6 at 3.11 Å)"}, "lowest_mixture_of_other_formulas": [{"formula": "Pd5Al", "space_group": "Pnma", "share_of_atoms": 0.857, "formation_energy_eV_per_atom": -0.463, "structure_is_from": "the Materials Project"}, {"formula": "Pd", "share_of_atoms": 0.143}], "energy_above_that_mixture_meV_per_atom": 78}, "notes_on_the_results": {"notes": ["No lower state came from starting with parallel or opposed spins."]}, "run_times": {"relaxation_and_ground_state": ["The learned potential PET-MAD, first guess at the structure, which DFT may not use (7 atoms): 14 s on 4 vCPUs (Intel Xeon).", "r²SCAN single point, 12 runs: from 3 s (7 atoms, 320 k-points, light settings) to 19 s (7 atoms, 108 k-points, spin-polarised) on 4 vCPUs, summing to 2.1 min.", "r²SCAN relaxation (7 atoms, 392 k-points, 4 steps): 9 s on 4 vCPUs (Intel Xeon 6975P-C).", "r²SCAN single point with band energies (7 atoms, 500 k-points, bands at 213 k-points): 15 s on 4 vCPUs (Intel Xeon 6975P-C).", "Together these used 11 vCPU-minutes."]}}